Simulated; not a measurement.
{"formula": "CuFeS2", "space_group": "I-42d", "property": "band gap", "method": {"name": "HSE06, without phonons or spin–orbit coupling", "program": "dft", "known_error": "In our tests on 44 magnetic insulators of 3d metals, HSE06 missed the measured gap, mostly an edge of absorption, by 0.7 eV on average, and was usually too wide."}, "notes": ["HSE06 can open a false gap in a magnetic chalcogenide, pnictide or intermetallic compound of V, Cr, Fe, Co or Ni that is really a metal, or make a real gap far too wide: in one of our tests three times the measured one.", "Coordinates of k are in the reciprocal axes of the conventional cell.", "The remaining notes are on the crystal's structure and ground state.", "r²SCAN's large moments can open a gap in a chalcogenide or pnictide of Fe, Co or Ni that is really a metal, as FeSe is, though a real gap may also be over twice as wide.", "r²SCAN can choose the wrong magnetic order, or give one to a crystal that really has none."], "values": {"band_gap_eV": 1.58, "gap_type": "indirect", "valence_top_at": "zone-boundary point k = (0.5, 0.5, 0)", "conduction_bottom_at": "zone-boundary point k = (0, 0, 1)", "least_direct_gap_eV": 1.71, "least_direct_gap_at": "zone-boundary point k = (0.5, 0.5, 0)"}, "measured": ["The measured band gap is 0.53 eV, at an unstated temperature, by optical absorption, taken here to be of the form with space group I-42d (quoted by Li et al., Journal of Applied Physics, 2014).", "A measured gap includes the effects of vibrations and of spin–orbit coupling, which usually narrow it, and an optical one is lower again by the exciton's binding. Where the gap is indirect, a value that isn't said to be direct or indirect may be the lowest direct gap.", "Measured: band gap 0.53 eV (chalcopyrite).", "Measured: band gap 0.53 eV (chalcopyrite, 298 K).", "Measured on FeCuS2 (I-42d): smallest direct gap 0.76 eV (film, spectroscopic ellipsometry)."], "structure": {"cell": {"a": 5.262, "c": 10.398}, "sites": [["Cu", "4a", 0, 0, 0], ["Fe", "4b", 0, 0, 0.5], ["S", "8d", 0.2548, 0.25, 0.125]], "relaxed_in": "r²SCAN", "starting_structure": "a measured one from the Crystallography Open Database"}, "ground_state": {"method": "r²SCAN", "program": "dft", "energy_above_hull_meV_per_atom": 0, "band_gap_eV": 0.48, "magnetic_order": "antiferromagnetic"}, "run_times": {"this_property": ["HSE06 single point with band energies (8 atoms, 4×4×4 k-mesh, bands at 1 k-point, spin-polarised): 40 s on 16 vCPUs (AMD EPYC)."]}}